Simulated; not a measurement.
{"formula": "CuAl", "space_group": "Cmcm", "property": "optical response and colour of a metal", "method": {"name": "r²SCAN", "program": "dft", "known_error": "In our tests on 21 metals, its reflectance near 633 nm missed the measured one by 4 percentage points in the median, but by 19 to 28 in copper, TiN and AuAl₂, and in an earlier test by 38 in VN."}, "notes": ["The spectrum is that of independent particles, without local fields or spin–orbit coupling. The free electrons' damping isn't calculated, but taken as 0.1 eV. The transitions between bands are smeared by 0.1 eV, and their lifetimes, which would smooth peaks and dips, are left out.", "A reflectance is a flat surface's at normal incidence, and the colour is that of its mirror reflection in daylight. They and ε are means over polarisations. The film is free-standing and has that mean ε, and the sunlight is AM1.5G. The sphere is far smaller than the wavelength, and a value for a range is a mean over photon energy. The dip is the lowest clear local minimum from 390 to 750 nm, and its place is only rough.", "r²SCAN puts the filled d bands of Cu too high, so any transitions from them begin too low, in a true metal by some tenths of an eV.", "The lowest plasmon is taken as the first energy at which ε₁ rises through zero with an ε₂ under 2, or under 5 if that zero is sharp. The strongest peak of energy loss can lie far higher. Over 8 eV ε₁ often grazes zero, so the plasmon can be many eV wide, and another zero could have counted. Its energy hasn't been tested against measurement."], "caution": "The crystal's structure or ground state is in some doubt; see the notes after the results.", "structure": {"cell": {"a": 2.811, "b": 9.449, "c": 4.004}, "sites": [["Cu", "4c", 0, 0.075, 0.25], ["Al", "4c", 0, 0.3396, 0.25]], "relaxed_in": "r²SCAN", "starting_structure": "a calculated one from the Alexandria database"}, "values": {"unscreened_plasma_energy_of_free_electrons_eV": 8.19, "least_unscreened_plasma_energy_over_polarisations_eV": 6.69, "polarisation_of_plasmon_and_onset": "along a", "lowest_plasmon_eV": 16.25, "interband_onset_eV": null, "reflectance_percent": {"450 nm": 61, "550 nm": 62, "633 nm": 65, "650 nm": 66}, "permittivity_at_633_nm": {"ε1": -8.5, "ε2": 17}, "dip_in_reflectance": {"wavelength_nm": 480, "reflectance_percent": 60}, "interband_ε2": {"0.5 eV": 51, "0.75 eV": 31, "1 eV": 27, "1.25 eV": 22, "1.5 eV": 16, "2 eV": 16, "3 eV": 20, "5 eV": 5.8}, "plasmonic_quality_−ε1/ε2_at_633_nm": 0.51, "colour_CIELAB": {"L*": 83, "a*": 2, "b*": 1, "C*": 2}, "sunlight_absorbed_by_an_opaque_piece_percent": 27, "daylight_through_a_10_nm_film_percent": 23, "width_of_hyperbolic_range_eV": 0.0, "absorption_of_a_small_sphere_in_water_um2_per_um3": {"400 to 700 nm": 12, "700 to 1350 nm": 3.4}, "mean_interband_ε2_from_800_to_2500_nm": 27}, "ground_state": {"method": "r²SCAN", "program": "dft", "energy_above_hull_meV_per_atom": 54, "magnetic_order": "none"}, "notes_on_the_results": {"notes": ["The free electrons' plasma energy is 8.19 eV (9.0 along a, 6.7 along b and 8.6 along c). The plasmon is given for light polarised along a, where the crystal conducts best. With the transitions between bands, the lowest plasmon lies at 16.25 eV, where that polarisation's ε₁ rises through zero and ε₂, with the free electrons' part, is 0.54.", "Up to 8 eV, the mean ε₂ of the transitions between bands has a local peak of 21 at 2.8 eV. For light polarised along a, the ε₂ of the transitions between bands is already over 1 at 0.3 eV, the lowest energy that is looked at, so no onset is given. A clear window, in which it stays under 1 just above the plasmon, is looked for only where the plasmon lies under 5 eV.", "At 633 nm, by axis, ε is −23 + 11i along a, 1.7 + 24i along b and −4.7 + 14i along c. Depending on the polarisation, it reflects 84% along a, 56% along b and 56% along c, a contrast of 28 points.", "The absorption of a small sphere of it in water has no strong, clear peak between 0.5 and 5 eV, but rises to 87 μm² per μm³ by 5 eV. The sphere's plasmon needs ε₁ near −3.5 and a small ε₂.", "From 1.76 eV to 2.36 eV, ε₁ is negative for one polarisation and positive for another, and that is the widest of several such stretches. But to count as hyperbolic it has to be larger in size than ε₂ in both, and no such range is 0.05 eV wide. Within that stretch it comes nearest at 2.12 eV, where ε is −17 + 12i along a, 2.7 + 26i along b and −3.8 + 16i along c.", "The remaining notes are on the crystal's structure and ground state.", "The crystal's relaxation began in space group P2_1/m with 4 atoms in the primitive cell, and ended within 0.03 Å of the higher symmetry of space group Cmcm.", "The crystal lies 54 meV per atom above another structure of this formula, a measured one (COD 9017528) in space group C2/m."]}, "run_times": {"this_property": ["r²SCAN single point with independent-particle optics (4 atoms, 1,050 k-points, 18 empty bands): 25 min on 4 vCPUs (AMD EPYC)."]}}